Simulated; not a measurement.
{"formula": "K3(SeO4)F", "space_group": "I4/mcm", "property": "infrared spectrum", "method": {"name": "r²SCAN, from the harmonic vibrations at Γ and the Born charges", "program": "dft", "known_error": "In our tests of r²SCAN on 200 measured infrared and Raman lines of 41 crystals, half of the frequencies were within 1.6% and nine in ten within 7%, soft ones worst, but no intensity was compared with a measurement."}, "notes": ["By symmetry, the optical modes are 3A1g + 2B1g + 4B2g + 6Eg, seen in Raman spectra alone; 5A2u + 8Eu, seen in infrared spectra alone; and 2A1u + 3A2g + 3B1u + B2u, seen in neither.", "Only a few kinds of bond are examined in naming a mode's motion, so it may also stretch others.", "The lines are at their harmonic, transverse frequencies. Stability away from Γ wasn't calculated. Intensities are areas, averaged over directions and for a mole of the formula as it's written. A relative one has the largest as 100, and is null where symmetry forbids the line. Brackets give the direction of the field that is absorbed. Only the main shares of the kinetic energy are given.", "The remaining notes are on the crystal's structure and ground state.", "The gap in r²SCAN is typically 20 to 30% too narrow, by our tests."], "values": {"infrared_active_lines": 13, "strongest_line_cm-1": 871, "its_intensity_km_per_mol": 812, "total_intensity_km_per_mol": 2352, "highest_polar_longitudinal_frequency_cm-1": 918, "lines": [{"frequency_cm-1": 57, "symmetry": "Eg", "relative_intensity": null, "raman_active": true, "kinetic_energy": "O 44%, Se 41%, K 16%", "motion": "shifts SeO₄ groups"}, {"frequency_cm-1": 63, "symmetry": "Eu (⊥ c)", "relative_intensity": 0, "raman_active": false, "kinetic_energy": "O 91%", "motion": "turns SeO₄ groups"}, {"frequency_cm-1": 66, "symmetry": "A2g", "relative_intensity": null, "raman_active": false, "kinetic_energy": "O 63%, K 37%", "motion": "turns SeO₄ groups"}, {"frequency_cm-1": 73, "symmetry": "B2u", "relative_intensity": null, "raman_active": false, "kinetic_energy": "O 100%", "motion": "turns SeO₄ groups"}, {"frequency_cm-1": 84, "symmetry": "A2g", "relative_intensity": null, "raman_active": false, "kinetic_energy": "K 68%, O 32%"}, {"frequency_cm-1": 87, "symmetry": "A2u (∥ c)", "relative_intensity": 11, "raman_active": false, "kinetic_energy": "K 70%, F 25%"}, {"frequency_cm-1": 99, "symmetry": "B2g", "relative_intensity": null, "raman_active": true, "kinetic_energy": "Se 48%, O 33%, K 19%", "motion": "shifts SeO₄ groups"}, {"frequency_cm-1": 100, "symmetry": "Eg", "relative_intensity": null, "raman_active": true, "kinetic_energy": "K 99%"}, {"frequency_cm-1": 105, "symmetry": "Eu (⊥ c)", "relative_intensity": 12, "raman_active": false, "kinetic_energy": "K 66%, Se 16%"}, {"frequency_cm-1": 106, "symmetry": "B1g", "relative_intensity": null, "raman_active": true, "kinetic_energy": "K 100%"}, {"frequency_cm-1": 116, "symmetry": "Eu (⊥ c)", "relative_intensity": 0, "raman_active": false, "kinetic_energy": "K 82%"}, {"frequency_cm-1": 127, "symmetry": "A2u (∥ c)", "relative_intensity": 0, "raman_active": false, "kinetic_energy": "F 61%, Se 16%"}, {"frequency_cm-1": 128, "symmetry": "A1g", "relative_intensity": null, "raman_active": true, "kinetic_energy": "K 100%"}, {"frequency_cm-1": 128, "symmetry": "Eg", "relative_intensity": null, "raman_active": true, "kinetic_energy": "O 88%", "motion": "turns SeO₄ groups"}, {"frequency_cm-1": 131, "symmetry": "B1u", "relative_intensity": null, "raman_active": false, "kinetic_energy": "K 100%"}, {"frequency_cm-1": 136, "symmetry": "A1u", "relative_intensity": null, "raman_active": false, "kinetic_energy": "F 98%"}, {"frequency_cm-1": 149, "symmetry": "Eu (⊥ c)", "relative_intensity": 21, "raman_active": false, "kinetic_energy": "K 86%"}, {"frequency_cm-1": 150, "symmetry": "Eg", "relative_intensity": null, "raman_active": true, "kinetic_energy": "K 80%"}, {"frequency_cm-1": 164, "symmetry": "A2u (∥ c)", "relative_intensity": 20, "raman_active": false, "kinetic_energy": "K 76%"}, {"frequency_cm-1": 173, "symmetry": "B2g", "relative_intensity": null, "raman_active": true, "kinetic_energy": "K 80%"}, {"frequency_cm-1": 182, "symmetry": "A2g", "relative_intensity": null, "raman_active": false, "kinetic_energy": "K 95%"}, {"frequency_cm-1": 199, "symmetry": "Eu (⊥ c)", "relative_intensity": 22, "raman_active": false, "kinetic_energy": "F 82%, K 17%"}, {"frequency_cm-1": 212, "symmetry": "Eu (⊥ c)", "relative_intensity": 5, "raman_active": false, "kinetic_energy": "F 97%"}, {"frequency_cm-1": 306, "symmetry": "B1g", "relative_intensity": null, "raman_active": true, "kinetic_energy": "O 100%", "motion": "bends SeO₄ groups"}, {"frequency_cm-1": 326, "symmetry": "A1u", "relative_intensity": null, "raman_active": false, "kinetic_energy": "O 98%", "motion": "bends SeO₄ groups"}, {"frequency_cm-1": 327, "symmetry": "B1u", "relative_intensity": null, "raman_active": false, "kinetic_energy": "O 100%", "motion": "bends SeO₄ groups"}, {"frequency_cm-1": 356, "symmetry": "A1g", "relative_intensity": null, "raman_active": true, "kinetic_energy": "O 100%", "motion": "bends SeO₄ groups"}, {"frequency_cm-1": 398, "symmetry": "Eu (⊥ c)", "relative_intensity": 30, "raman_active": false, "kinetic_energy": "O 74%, Se 26%", "motion": "bends SeO₄ groups"}, {"frequency_cm-1": 406, "symmetry": "Eg", "relative_intensity": null, "raman_active": true, "kinetic_energy": "O 77%, Se 21%", "motion": "bends SeO₄ groups"}, {"frequency_cm-1": 411, "symmetry": "A2u (∥ c)", "relative_intensity": 13, "raman_active": false, "kinetic_energy": "O 73%, Se 25%", "motion": "bends SeO₄ groups"}, {"frequency_cm-1": 423, "symmetry": "B2g", "relative_intensity": null, "raman_active": true, "kinetic_energy": "O 75%, Se 24%", "motion": "bends SeO₄ groups"}, {"frequency_cm-1": 850, "symmetry": "A1g", "relative_intensity": null, "raman_active": true, "kinetic_energy": "O 100%", "motion": "stretches Se–O symmetrically"}, {"frequency_cm-1": 850, "symmetry": "B1u", "relative_intensity": null, "raman_active": false, "kinetic_energy": "O 100%", "motion": "stretches Se–O symmetrically"}, {"frequency_cm-1": 871, "symmetry": "Eu (⊥ c)", "relative_intensity": 100, "raman_active": false, "kinetic_energy": "O 80%, Se 20%", "motion": "stretches Se–O antisymmetrically"}, {"frequency_cm-1": 880, "symmetry": "Eg", "relative_intensity": null, "raman_active": true, "kinetic_energy": "O 78%, Se 22%", "motion": "stretches Se–O antisymmetrically"}, {"frequency_cm-1": 880, "symmetry": "A2u (∥ c)", "relative_intensity": 55, "raman_active": false, "kinetic_energy": "O 78%, Se 22%", "motion": "stretches Se–O antisymmetrically"}, {"frequency_cm-1": 887, "symmetry": "B2g", "relative_intensity": null, "raman_active": true, "kinetic_energy": "O 78%, Se 22%", "motion": "stretches Se–O antisymmetrically"}]}, "structure": {"cell": {"a": 7.282, "c": 11.429}, "sites": [["K", "4a", 0, 0, 0.25], ["K", "8h", 0.1875, 0.6875, 0], ["Se", "4b", 0, 0.5, 0.25], ["O", "16l", 0.1286, 0.6286, 0.3356], ["F", "4c", 0, 0, 0]], "relaxed_in": "r²SCAN", "starting_structure": "a calculated one from the Materials Project"}, "ground_state": {"method": "r²SCAN", "program": "dft", "energy_above_hull_meV_per_atom": 0, "magnetic_order": "none"}, "notes_on_the_results": {"notes": ["The Born charges, as means over directions and each element's atoms, are 1.19 for K, 3.02 for Se, −1.35 for O and −1.20 for F. A line's dipole needn't follow from the mean Born charges, since their principal values run from −1.96 to −1.04 for O."]}, "run_times": {"this_property": ["r²SCAN DFPT Γ-point phonons, permittivity and Born charges with their ground state (18 atoms, 32 k-points, further k-points of its own for the field's response): 17 s on 16 vCPUs (AMD EPYC)."]}}